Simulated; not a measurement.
{"formula": "KIn2NpI6", "space_group": "R3", "property": "refractive index and optical absorption", "method": {"name": "r²SCAN+rVV10 by independent particles, moved to HSE06's gap, without excitons, local fields, phonons or spin–orbit coupling", "program": "dft", "known_error": "We have no test on magnets, and in our tests on 54 other crystals with direct gaps over 1.2 eV, it missed the refractive index measured below the gap by 3% on average."}, "notes": ["In a magnet one shift for all transitions is crude, and those within an ion's own shell, which colour many such crystals, are missing. With Np, spin–orbit coupling could lower the edge by anything from almost nothing to about 1.2 eV, and no value from this spectrum is corrected for that. If p, d or f levels of Np and I form a band edge, spin–orbit coupling mixes them, which can brighten a weak or forbidden transition, though not one that parity forbids, and can shrink the spread between polarisations. r²SCAN+rVV10 misplaces the f levels of Np, so the transitions from or to them are unreliable.", "Spin–orbit coupling, which is left out, splits a partly filled f shell, and may change the gap and this spectrum markedly.", "The onsets share the error of HSE06's gap. We have no test on such magnets, and in our tests on four magnetic dioxides of actinides HSE06 missed the measured gap by 0.3 eV on average.", "The remaining notes are on the crystal's structure and ground state.", "A partly filled 5f shell has several states in r²SCAN, and a calculation can end in one that is up to 0.1 eV per atom above the lowest, with another gap and another ranking of the magnetic orders.", "The ground state's moments on neptunium are the spins alone, without the orbital moments that spin–orbit coupling brings. The real moments on neptunium, and their order, may be quite different, or they may vanish.", "r²SCAN puts the filled 5f levels of neptunium too high and the empty ones too low, so the real gap may be much wider than r²SCAN's, as it was by 1.5 to 2 eV in our tests of three dioxides.", "r²SCAN+rVV10 can choose the wrong magnetic order, or give one to a crystal that really has none."], "caution": "Some of these results are doubtful; see the notes after them.", "values": {"refractive_index_at_long_wavelengths": 2.04, "electronic_permittivity": 4.15, "refractive_index_at_589_nm": 2.13, "refractive_index_at_589_nm_by_polarisation": {"across c": 2.13, "along c": 2.11}, "birefringence_at_long_wavelengths": 0.018, "birefringence_at_589_nm": 0.02, "abbe_number": 16, "onset_of_direct_absorption_at_1_per_μm_eV": 3.63, "onset_above_band_gap_eV": 0.73, "onset_of_direct_absorption_at_10_per_μm_eV": 4.09, "direct_absorption_at_589_nm_per_μm": 0, "efficiency_of_an_ideal_solar_cell_0.5_μm_thick_by_direct_absorption_percent": 1.4}, "structure": {"cell": {"a": 8.609, "c": 21.386}, "sites": [["K", "3a", 0, 0, 0], ["In", "3a", 0, 0, 0.2035], ["In", "3a", 0, 0, 0.7211], ["Np", "3a", 0, 0, 0.5156], ["I", "9b", 0.0562, 0.6764, 0.2753], ["I", "9b", 0.0599, 0.3428, 0.1032]], "relaxed_in": "r²SCAN+rVV10", "starting_structure": "a calculated one from the Alexandria database"}, "ground_state": {"method": "r²SCAN+rVV10", "program": "dft", "energy_above_hull_meV_per_atom": 64, "magnetic_order": "ferromagnetic", "kind_of_order_is_decided_in_this_method": false}, "notes_on_the_results": {"notes": ["Every transition is moved up by 1.22 eV, which makes the least direct gap 3.00 eV, as in HSE06. The band gap in HSE06 is 2.90 eV, and without phonons nothing is absorbed between the two.", "The transition across r²SCAN+rVV10's least direct gap, at Γ, is forbidden or nearly so: its Kane energy 2|p|²/m is under 0.01 eV. The first transition at that point whose mean Kane energy is 1 eV or more lies 0.86 eV higher.", "Direct absorption that is under 1 per μm, but can still matter in a thick piece, begins at the least direct gap of 3.00 eV.", "Some polarisation reaches 1 per μm at 3.33 eV, but from 3.35 to 3.60 eV none does, and only at 3.64 eV do they all. By axis, it is first reached at 3.33 eV across c and 3.60 eV along c. In between, the strongest absorption falls back to 0.01 per μm, at 3.53 eV.", "Up to 10 eV, the mean ε₂, smoothed by 0.1 eV, has peaks of 4.5 at 4.8 eV, 8.0 at 6.2 eV and 4.6 at 8.4 eV.", "Sunlight (AM1.5G) offers 2.5 mA/cm² above the band gap of 2.90 eV, of which a film 500 nm thick on a mirror, with no reflection at its front, absorbs 0.6 by direct transitions. With only the radiative loss of a perfect absorber with that gap, a film's efficiency would be 1.4%.", "A weaker band lies below the main absorption, and the onset at 1 per μm may be either's.", "The remaining notes are on the crystal's structure and ground state.", "The magnetic order is undecided, since the lowest states are too close to rank with confidence. The spins lie 8.6 Å or more apart and hardly couple, so they would be paramagnetic at all but the lowest temperatures.", "The gap depends on the order: in r²SCAN+rVV10 and on the same k-points, another state, with opposed spins and no net moment, has a gap that is 0.08 eV wider."]}, "run_times": {"this_property": ["HSE06 single point with band energies, 2 runs (10 atoms, 16 k-points, bands at 2 k-points, spin-polarised): 1.7 to 3.6 min each on 16 vCPUs.", "PBEsol+U single point, 2 runs (10 atoms, 9 k-points, spin-polarised): 26 to 93 s each on 4 vCPUs (Intel Xeon).", "PBEsol+U search for the lowest filling of the orbitals (10 atoms, 9 k-points, spin-polarised, light settings): 84 s on 4 vCPUs (Intel Xeon).", "r²SCAN+rVV10 single point with independent-particle optics, 2 runs (10 atoms, 128 k-points, spin-polarised): 3.0 min (1 k-point for the optics, 36 empty bands) and 17 min (87 empty bands, k·p interpolation between the k-points) on 16 vCPUs (Intel Xeon).", "Together these used 7.0 vCPU-hours."]}}